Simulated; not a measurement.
{"formula": "CsAtCl2", "space_group": "R-3m", "property": "refractive index and optical absorption", "method": {"name": "r²SCAN+rVV10 by independent particles, moved to HSE06's gap, without excitons, local fields, phonons or spin–orbit coupling", "program": "dft", "known_error": "In our tests on 54 crystals with direct gaps over 1.2 eV, it missed the refractive index measured below the gap by 3% on average, while Abbe numbers were about a quarter too high, and absorption near the edge was often only half the measured."}, "notes": ["If p, d or f levels of At form a band edge, spin–orbit coupling mixes them, which can brighten a weak or forbidden transition, though not one that parity forbids.", "The onsets rest on HSE06's gap, which is too narrow in such halides, and leave out excitons, which lower a real edge and so take back part of that error. In our tests on five, that gap lay from 1.5 eV under the measured edge of absorption to 0.3 above it.", "Coordinates of k are in the reciprocal axes of the conventional cell.", "The remaining notes are on the crystal's structure and ground state.", "Nearly all the compounds of At from which the hull is built are copies of like elements' compounds, so a missing competing phase is likelier than usual.", "Spin–orbit coupling, left out unless a result names it, is strong in At. In our r²SCAN tests it raised four astatides' formation energies by 0.2 eV per At atom, lowered KAtF₄'s by as much, and narrowed the astatides' gaps by up to 0.9 eV.", "The gap of a halide in r²SCAN+rVV10 is typically 25 to 35% too narrow, by our tests.", "With spin–orbit coupling a gap in r²SCAN+rVV10 is usually too narrow, so it needn't be nearer the real one than the gap without."], "caution": "Some of these results are doubtful; see the notes after them.", "structure": {"cell": {"a": 6.262, "c": 12.525}, "sites": [["Cs", "3a", 0, 0, 0], ["At", "3b", 0, 0, 0.5], ["Cl", "6c", 0, 0, 0.2902]], "relaxed_in": "r²SCAN+rVV10", "starting_structure": "a guess, made by putting other elements into another crystal's structure, with its cell estimated from like compounds, by learned potentials and a fit to DFT's volumes"}, "values": {"refractive_index_at_long_wavelengths": 1.93, "electronic_permittivity": 3.74, "refractive_index_at_589_nm": 2.0, "refractive_index_at_589_nm_by_polarisation": {"across c": 1.77, "along c": 2.4}, "birefringence_at_long_wavelengths": 0.534, "birefringence_at_589_nm": 0.625, "abbe_number": 18, "onset_of_direct_absorption_at_1_per_μm_eV": 3.39, "onset_above_band_gap_eV": 0.38, "onset_of_direct_absorption_at_10_per_μm_eV": 5.29, "direct_absorption_at_589_nm_per_μm": 0, "efficiency_of_an_ideal_solar_cell_0.5_μm_thick_by_direct_absorption_percent": 1.5}, "ground_state": {"method": "r²SCAN+rVV10", "program": "dft", "energy_above_hull_meV_per_atom": 0, "magnetic_order": "none"}, "notes_on_the_results": {"notes": ["Every transition is moved up by 0.78 eV, which makes the least direct gap 3.38 eV, as in HSE06. The band gap in HSE06 is 3.01 eV, and without phonons nothing is absorbed between the two.", "The transition across r²SCAN+rVV10's least direct gap, at a point near k = (0, 0.58, 0.77), is weak: its Kane energy 2|p|²/m is 0.01 eV, as a mean over polarisations (0.02 across c and 0.00 along c). The first transition at that point whose mean Kane energy is 1 eV or more lies 2.08 eV higher.", "Up to 10 eV, the mean ε₂, smoothed by 0.1 eV, has peaks of 0.82 at 3.6 eV, 17 at 5.5 eV and 3.3 at 7.7 eV.", "Sunlight (AM1.5G) offers 1.8 mA/cm² above the band gap of 3.01 eV, of which a film 500 nm thick on a mirror, with no reflection at its front, absorbs 0.6 by direct transitions. With only the radiative loss of a perfect absorber with that gap, a film's efficiency would be 1.5%. With so indirect a gap a real film also absorbs with a phonon's help, as silicon does, and could be far more efficient.", "Spin–orbit coupling, which is left out, narrows the least direct gap by 0.45 eV, and may move the onsets by as much. A solar cell's efficiency could be far from this one."]}, "run_times": {"this_property": ["HSE06 single point with band energies (4 atoms, 4×4×4 k-mesh, bands at 3 k-points): 20 s on 16 vCPUs (Intel Xeon).", "r²SCAN+rVV10 single point with independent-particle optics, 2 runs (4 atoms, 5×5×5 k-mesh): 15 s (1 k-point for the optics, 11 empty bands) and 70 s (25 empty bands, k·p interpolation between the k-points) on 4 vCPUs (Intel Xeon).", "Together these used 11 vCPU-minutes."]}}